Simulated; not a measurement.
{"formula": "Ba2Sr2La2Cu6O13", "space_group": "Fmm2", "property": "band gap", "method": {"name": "HSE06, without phonons or spin–orbit coupling", "program": "dft", "known_error": "In our tests on nine magnetic oxides of copper, HSE06's gap was always wider than the measured one, by 1.4 eV on average."}, "notes": ["Whether the gap is direct is left open, since the calculated cell is nearly 2 copies of a smaller one, whose bands it folds together.", "The remaining notes are on the crystal's structure and ground state.", "r²SCAN binds monovalent Cu in oxides too weakly against divalent Cu and the metal, by about 0.1 eV for each Cu atom in our test against measurement. So it makes Cu₂O unstable against CuO and Cu, though the real one is stable.", "r²SCAN can choose the wrong magnetic order, or give one to a crystal that really has none."], "structure": {"cell": {"a": 7.706, "b": 7.861, "c": 23.43}, "sites": [["Ba", "8d", 0.2443, 0, 0], ["Sr", "8d", 0.2462, 0, 0.1889], ["La", "8d", 0.2503, 0, 0.8407], ["Cu", "8c", 0, 0.238, 0.0954], ["Cu", "8c", 0, 0.249, 0.4167], ["Cu", "8c", 0, 0.2484, 0.7638], ["O", "4a", 0, 0, 0.1047], ["O", "4a", 0, 0, 0.2689], ["O", "4a", 0, 0, 0.4083], ["O", "4a", 0, 0, 0.7749], ["O", "4a", 0, 0, 0.9099], ["O", "8b", 0.25, 0.25, 0.2722], ["O", "8b", 0.25, 0.25, 0.4081], ["O", "8c", 0, 0.2138, 0.6702], ["O", "8c", 0, 0.2358, 0.5186]], "relaxed_in": "r²SCAN", "starting_structure": "a calculated one from the Materials Project"}, "values": {"band_gap_eV": 2.42, "gap_type": null, "least_direct_gap_eV": null, "sizes_of_the_largest_moments_within_atomic_spheres_μB": {"Cu": 0.69}}, "ground_state": {"method": "r²SCAN", "program": "dft", "energy_above_hull_meV_per_atom": 25, "band_gap_eV": 0.33, "magnetic_order": "antiferromagnetic"}, "run_times": {"this_property": ["HSE06 single point with band energies (25 atoms, 25 k-points, bands at 5 k-points, spin-polarised): 1.9 min on 16 vCPUs (AMD EPYC)."]}}